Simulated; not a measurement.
{"reaction": "BCpCl2 → BCl2 + Cp", "what": "Loss of Cp from dichloro(cyclopentadienyl)borane as a radical, in the gas", "ligands": {"Cp": "cyclopentadienyl"}, "about": "Each species is calculated as one uncharged molecule in vacuum, in its lowest form found, whatever its form in a real solid, liquid or vapour. Molecules are chosen to fill series, and some have never been made.", "series": ["Loss of Cp from MCpCl2 as a radical, in the gas", "Loss of X from BCl2X as a radical, in the gas"], "method": {"program": "The DFT code, in Gaussian basis sets, with all electrons and scalar relativity (X2C).", "structures": "Shapes, conformers and spins were searched with the learned potential OrbMol-v2. The lowest few of each spin were then relaxed in PBE0-D3(BJ), which also gave the harmonic vibrations. That used x2c-TZVPPall on C and H, and the energies' basis on other atoms.", "energies": "Single points on those structures, each with a search for lower electronic states, in x2c-TZVPPall (quadruple zeta from K on) with added diffuse functions, and with no counterpoise correction. Open shells are unrestricted, and so is a singlet where that lowers it. Each species has the spin that is lowest in ωB97M-V, which is the main method. ωB97M(2) is a double hybrid.", "CCSD(T)": "On restricted Hartree–Fock orbitals, in x2c-TZVPPall, plus MP2's change on going to x2c-QZVPPall with added diffuse functions. Hf to Hg instead have cc-pwCVTZ-PP and cc-pwCVQZ-PP, with core potentials. The valence is correlated, with any shells just under it, and the rest is frozen. It isn't extrapolated to a complete basis.", "thermal_terms": "An ideal gas at 1 bar, of rigid rotors with PBE0-D3(BJ)'s unscaled harmonic vibrations. The entropy of modes under about 100 cm⁻¹ is damped by Grimme's formula. Only one conformer counts, so entropies and free energies of floppy molecules are rough. All the methods share these terms, and the spin–orbit shift.", "charges_and_bond_orders": "Intrinsic charges and spin populations come from the DFT code's own form of intrinsic atomic orbitals, and bond orders are Wiberg–Mayer indices in similar orbitals.", "spin_orbit_coupling": "Only degenerate radicals' first-order lowering is counted, from their PBE0 orbitals, or for a free atom from the DFT code's built-in PBE atom."}, "check_against_measurements": "This reaction counts as unchecked, as the check had too few cases like it. On 36 measured main-group bond enthalpies (nearly all to H, halogens or alkyls, and none of them to Ga or In), ωB97M-V is off by a mean of 10 kJ/mol (3.1%), and passes the marks that were set beforehand.", "check_of_the_search": "Of 139 random reactions that were searched again, with 2.5 times the effort and other random starts, 0 of 263 species and 2 of 32 saddles came out over 4 kJ/mol lower. The largest fall in a barrier was 41 kJ/mol (13%). The reaction enthalpies moved by a mean of 0.1 kJ/mol (0.04%). That leaves out 1 whose repeat hadn't ended.", "products_less_reactants": {"enthalpy_at_298_K_kJ_per_mol": {"ωB97M-V": 363.6, "PBE0-D3(BJ)": 346.9, "r²SCAN-D4": 326.8, "ωB97M(2)": 366.4, "CCSD(T)": 359.2}, "agreement": "The 5 values agree on its sign. They span 40 kJ/mol, or 11% of ωB97M-V's.", "its_parts_kJ_per_mol": {"ωB97M-V electronic energy": 378.8, "spin–orbit shift": 0.0, "PBE0-D3(BJ) zero-point energy": -19.5, "heating to 298 K": 4.2}, "PBE0-D3(BJ)_entropy_at_298_K_J_per_mol_K": 184, "ωB97M-V_Gibbs_energy_at_1_bar_kJ_per_mol": {"298 K": 309, "500 K": 271, "700 K": 233}, "D3(BJ)_dispersion's_part_of_PBE0's_value_kJ_per_mol": 13.9}, "the_broken_bond_in_PBE0-D3(BJ)": {"ligand": "Cp", "binds": "by 1 of its 5 possible donor atoms", "distances_Å": {"B–C": [1.575, 2.353, 2.573, 3.248, 3.355]}, "sum_of_those_bonds'_orders": 1.11, "relaxed_force_constant_N_per_m": 334, "ligand's_intrinsic_charge_e": -0.09, "ligand's_Bader_charge_e": -0.58, "electronic_energy_to_part_the_unrelaxed_fragments_kJ_per_mol": 434, "their_relaxation_afterwards_kJ_per_mol": {"the rest": -6, "the ligand": -67}}, "ceilings_on_the_rate": {"method": "A rough ceiling, as no path was searched: the equilibrium constant, times the rate at which the two products would rejoin if every collision of hard spheres 5 Å across did so, and at most kT/h. A barrier to rejoining, a change of spin or the need to line up makes the real rate lower, perhaps by powers of ten. It's the forward rate alone, in the high-pressure limit, so a small molecule at a reactor's pressure can be far slower, and a surface far faster. The rates aren't checked against measurements, and an error of 10 kJ/mol changes one 8-fold at 300 °C. The methods share their entropies, whose error can be tenfold too, and isn't in the spread.", "200 °C": {"log10_of_the_rate_per_s": {"PBE0-D3(BJ)": -18.8, "r²SCAN-D4": -16.6, "ωB97M(2)": -21.0, "CCSD(T)": -20.2}, "spread_across_methods_in_powers_of_ten": 4.4, "in_ωB97M-V": {"set_by": "the products' parting", "ΔH_kJ_per_mol": 363, "log10_of_the_prefactor_of_exp(−ΔH/RT)_per_s": 19.5}}, "300 °C": {"log10_of_the_rate_per_s": {"PBE0-D3(BJ)": -12.1, "r²SCAN-D4": -10.3, "ωB97M(2)": -13.9, "CCSD(T)": -13.3}, "spread_across_methods_in_powers_of_ten": 3.6, "in_ωB97M-V": {"set_by": "the products' parting", "ΔH_kJ_per_mol": 363, "log10_of_the_prefactor_of_exp(−ΔH/RT)_per_s": 19.4}}, "400 °C": {"log10_of_the_rate_per_s": {"PBE0-D3(BJ)": -7.5, "r²SCAN-D4": -5.9, "ωB97M(2)": -9.0, "CCSD(T)": -8.4}, "spread_across_methods_in_powers_of_ten": 3.1, "in_ωB97M-V": {"set_by": "the products' parting", "ΔH_kJ_per_mol": 362, "log10_of_the_prefactor_of_exp(−ΔH/RT)_per_s": 19.3}}}, "species": [{"species": "BCpCl2", "name": "dichloro(cyclopentadienyl)borane", "formula": "C5H5BCl2", "spin": "singlet", "starts_relaxed": {"by the learned potential": 32, "by DFT, until clearly higher": 2}, "in_PBE0-D3(BJ)": {"bonds_to_the_centre": [{"ligand": "Cp", "count": 1, "binds": "by 1 of its 5 possible donor atoms", "distances_Å": {"B–C": [1.575, 2.353, 2.573, 3.248, 3.355]}, "sum_of_those_bonds'_orders": 1.11, "relaxed_force_constant_N_per_m": 334, "ligand's_intrinsic_charge_e": -0.09}, {"ligand": "Cl", "count": 1, "distances_Å": {"B–Cl": 1.754}, "bond_order": 1.19, "relaxed_force_constant_N_per_m": 331, "ligand's_intrinsic_charge_e": -0.08}, {"ligand": "Cl", "count": 1, "distances_Å": {"B–Cl": 1.744}, "bond_order": 1.22, "relaxed_force_constant_N_per_m": 348, "ligand's_intrinsic_charge_e": -0.06}], "angles_degrees": {"Cl–B–Cl": [118], "Cl–B–Cp": [119, 123]}, "centre's_charge_e": {"intrinsic": 0.23, "Bader": 2.01}, "dipole_moment_D": 1.4, "highest_filled_level_eV": -6.75, "orbital_gap_eV": 5.21, "zero_point_energy_kJ_per_mol": 236.7, "entropy_at_298_K_J_per_mol_K": 372, "strongest_harmonic_infrared_bands_[cm⁻¹,km/mol]": [[768, 185], [910, 162], [1079, 108], [1097, 128], [1154, 60]], "atoms_Å": "B 0.000 0.000 0.000; C -0.604 0.862 -1.172; C -1.952 0.213 -1.297; C -2.031 -0.379 -2.506; C -0.817 -0.119 -3.252; C 0.015 0.624 -2.497; H -0.647 1.909 -0.861; H -2.700 0.217 -0.518; H -2.873 -0.949 -2.875; H -0.617 -0.481 -4.250; H 1.007 0.957 -2.763; Cl -0.247 0.525 1.656; Cl 0.863 -1.492 -0.263"}}, {"species": "BCl2", "name": "boron dichloride", "formula": "BCl2", "spin": "doublet", "⟨S²⟩_in_ωB97M-V": 0.752, "starts_relaxed": {"by the learned potential": 8, "by DFT, until clearly higher": 3}, "in_PBE0-D3(BJ)": {"bonds_to_the_centre": [{"ligand": "Cl", "count": 2, "distances_Å": {"B–Cl": 1.719}, "bond_order": 1.35, "relaxed_force_constant_N_per_m": 373, "ligand's_intrinsic_charge_e": -0.01}], "angles_degrees": {"Cl–B–Cl": [125]}, "centre's_charge_e": {"intrinsic": 0.02, "Bader": 1.42}, "centre's_intrinsic_spin_population": 0.88, "dipole_moment_D": 0.28, "highest_filled_level_eV": -6.45, "orbital_gap_eV": 4.4, "zero_point_energy_kJ_per_mol": 11.9, "entropy_at_298_K_J_per_mol_K": 270, "strongest_harmonic_infrared_bands_[cm⁻¹,km/mol]": [[282, 1], [703, 19], [1008, 388]], "atoms_Å": "B 0.000 0.000 0.000; Cl -1.614 -0.338 0.486; Cl 0.955 -0.980 -1.041"}}, {"species": "Cp", "name": "cyclopentadienyl radical", "formula": "C5H5", "smiles": "[CH]1C=CC=C1", "spin": "doublet", "⟨S²⟩_in_ωB97M-V": 0.767}], "run_times": ["search over shapes, conformers and spins, with the learned potential OrbMol-v2, 3 runs (3 to 13 atoms): 9 to 53 s each on 4 vCPUs (AMD EPYC, Intel Xeon).", "PBE0-D3(BJ) relaxations and vibrations, in the DFT code (13 atoms): 64 s on 8 vCPUs (AMD EPYC).", "single points in four functionals, with PBE0's charges and bond orders, in the DFT code (13 atoms): 60 s on 8 vCPUs (AMD EPYC).", "PBE0-D3(BJ) relaxations and vibrations, in the DFT code, 2 runs (3 to 10 atoms): 28 to 58 s each on 4 vCPUs (AMD EPYC, Intel Xeon).", "single points in four functionals, with PBE0's charges and bond orders, in the DFT code, 2 runs (3 to 10 atoms): 13 to 54 s each on 4 vCPUs (AMD EPYC).", "CCSD(T) in a triple-zeta basis, and MP2 in a quadruple-zeta one, in the DFT code (13 atoms): 98 s on 16 vCPUs (AMD EPYC).", "CCSD(T) in a triple-zeta basis, and MP2 in a quadruple-zeta one, in the DFT code (3 atoms): 8 s on 4 vCPUs (AMD EPYC).", "CCSD(T) in a triple-zeta basis, and MP2 in a quadruple-zeta one, in the DFT code (10 atoms): 66 s on 8 vCPUs (AMD EPYC).", "PBE0-D3(BJ) single points of the two unrelaxed fragments, in the DFT code (10 atoms): 5 s on 4 vCPUs (AMD EPYC)."]}